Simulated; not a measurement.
{"guest": "Ga", "face": "CsCl-type RuSi(110)", "about": "Ga in place of Si, from the face inwards. That bears on whether it gathers at the face of a growing film of RuSi, or is buried in it. The face was cut from the crystal with a = 2.93 Å, with Ru and Si outermost.", "method": "Plane-wave PAW DFT in VASP 6.6.1, with its usual datasets at 450 eV. rev-vdW-DF2 made the structures, from the proposals of the learned potential PET-MAD. RPBE, BEEF-vdW and r²SCAN+rVV10 are single points on those, with all lengths scaled to each one's own lattice. The face is an ideal one, in a small cell with no other defect, and energies are electronic unless they say otherwise. The slab is Ru36Si36, 10.4 Å thick with its lowest 24 atoms held, in a cell of 0.73 nm² by 23.9 Å. Its k-mesh is 3×3 for structures and 4×4 shifted for energies, which are extrapolated from a Gaussian smearing of 0.2 eV, and have a dipole correction. The slab's runs have no spin, and each state was tested for a magnet from one start in rev-vdW-DF2. Against rev-vdW-DF2's, lengths are +0.6% in RPBE, +0.3% in BEEF-vdW, -0.6% in r²SCAN+rVV10. The guest is counted from GaH3 less 3/2 H2, in the gas, and the atom that it replaces from solid Si, which needn't be in equilibrium with this compound.", "search": "One Si atom was replaced in each of 3 of its planes. At each site, PET-MAD relaxed 32 starts up to 1.5 Å off the site, and DFT the lowest one or two that stayed within 2.4 Å of it and left the other atoms on theirs. Any structure in which whole planes of the film had slid was set aside, even if lower, since these values are for the unfaulted film. The guest may be lower between the atoms, on top of the face, or where a neighbour has filled the site, none of which is sought here, and nor is any barrier.", "known_errors": ["Our check against measurements, mostly quoted ones, had only lone atoms in pure metals, with no halogen and only two on a lattice site. It added the interstitials' zero-point energies. For the deepest H's energy against the enthalpy of solution in the bulk, in 14 cases (H), rev-vdW-DF2 was off by a mean 0.11 eV (24% of their mean size), and by 21% in the changes between them, which met our mark. The first figure is 42% in RPBE, 52% in BEEF-vdW and 23% in r²SCAN+rVV10. For the face's state against the deepest, beside the enthalpy of segregation, in 15 cases (C, S, Si and H), rev-vdW-DF2 was off by a mean 0.29 eV (23% of their mean size), and by 56% in the changes between them, which missed our mark. The first figure is 25% in RPBE, 25% in BEEF-vdW and 30% in r²SCAN+rVV10. Those on a lattice site were off by 0.70 eV (50%) and 0.75 eV (79%), against measurements that we had marked beforehand as weak.", "In random samples, the differences between a case's states and tops moved by a mean 0.01 eV (1% of their mean size) and at most 0.10 eV, in 174 cases, with two more k-points each way in rev-vdW-DF2. Lone atoms' formation energies then moved by a mean 0.01 eV (1% of their mean size) and at most 0.14 eV, in 171 cases. The Bader charges' grid wasn't tested.", "Our DFT code, a second code with its own datasets, differed on the energies between states and tops by a mean 0.02 eV (1% of their mean size) and at most 0.14 eV, in 122 cases, and in r²SCAN+rVV10 by a mean 0.02 eV (1% of their mean size) and at most 0.15 eV, in 122 cases. It didn't repeat the formation energies.", "On lattice sites, a larger slab moved those differences in rev-vdW-DF2 by a mean 0.11 eV (13% of their mean size) and at most 0.53 eV, in 18 cases, and the formation energies by a mean 0.09 eV (5% of their mean size) and at most 0.59 eV, in 20 cases.", "Between the atoms, a larger slab moved those differences in rev-vdW-DF2 by a mean 0.08 eV (4% of their mean size) and at most 0.37 eV, in 9 cases, and the formation energies by a mean 0.05 eV (4% of their mean size) and at most 0.20 eV, in 9 cases.", "With three times the starts, on the same potential, 1 of 119 states and 1 of 15 tops were new or over 0.05 eV lower."], "sites": [{"site_under_the_outermost_atoms_Å": 0.0, "the_guest_lies": "in the site", "formation_energy_eV": {"rev-vdW-DF2": -1.56, "RPBE": -1.23, "BEEF-vdW": -1.48, "r²SCAN+rVV10": -1.61, "range": "0.38 eV, 26% of their mean size", "signs": "agree"}, "energy_over_that_at_4.2_Å_eV": {"rev-vdW-DF2": -0.55, "RPBE": -0.61, "BEEF-vdW": -0.62, "r²SCAN+rVV10": -0.44, "range": "0.18 eV, 32% of their mean size", "signs": "agree"}, "in_rev-vdW-DF2": {"move_off_the_site_Å": 0.37, "height_over_the_clean_face's_outermost_atoms_Å": 0.37, "nearest_neighbours_Å": {"Ru": [2.64, 2.64, 2.65, 2.65, 3.0, 3.0], "Si": [2.91, 2.91, 3.2, 3.2]}, "bader_charge_e": 0.35, "largest_move_of_a_film_atom_Å": 0.06, "it_and_its_neighbours_Å": "Ga 0.00 0.00 0.37; Ru 2.49 -0.69 -0.17; Ru -2.49 0.69 -0.17; Ru -1.51 -2.11 -0.17; Ru 1.51 2.11 -0.17; Si 0.96 -2.72 -0.02; Si -0.96 2.72 -0.02; Ru 0.49 -1.40 -2.23; Ru -0.49 1.40 -2.23; Si -1.94 -0.68 -2.08; Si 1.94 0.68 -2.08"}}, {"site_under_the_outermost_atoms_Å": 2.1, "the_guest_lies": "in the site", "formation_energy_eV": {"rev-vdW-DF2": -0.85, "RPBE": -0.46, "BEEF-vdW": -0.71, "r²SCAN+rVV10": -0.98, "range": "0.52 eV, 69% of their mean size", "signs": "agree"}, "energy_over_that_at_4.2_Å_eV": {"rev-vdW-DF2": 0.16, "RPBE": 0.15, "BEEF-vdW": 0.15, "r²SCAN+rVV10": 0.19, "range": "0.04 eV, 25% of their mean size", "signs": "agree"}, "in_rev-vdW-DF2": {"move_off_the_site_Å": 0.02, "height_over_the_clean_face's_outermost_atoms_Å": -2.13, "nearest_neighbours_Å": {"Ru": [2.5, 2.5, 2.58, 2.59, 2.59, 2.59, 2.6, 2.6], "Si": [2.92, 2.92, 2.93, 2.93, 2.95, 2.95]}, "bader_charge_e": 0.6, "largest_move_of_a_film_atom_Å": 0.06, "it_and_its_neighbours_Å": "Ga 0.00 0.00 -2.13; Ru 0.50 -1.41 -0.13; Ru -0.50 1.41 -0.13; Ru 1.50 2.11 -2.21; Ru -1.49 -2.11 -2.21; Ru -2.49 0.70 -2.21; Ru 2.49 -0.70 -2.21; Ru 0.49 -1.40 -4.27; Ru -0.49 1.40 -4.27; Si 0.97 -2.75 -2.09; Si -0.97 2.75 -2.09; Si 1.95 0.69 -4.20; Si -1.95 -0.69 -4.20; Si 1.94 0.69 -0.02; Si -1.94 -0.69 -0.02"}}, {"site_under_the_outermost_atoms_Å": 4.2, "the_guest_lies": "in the site", "formation_energy_eV": {"rev-vdW-DF2": -1.01, "RPBE": -0.61, "BEEF-vdW": -0.86, "r²SCAN+rVV10": -1.17, "range": "0.56 eV, 61% of their mean size", "signs": "agree"}, "in_rev-vdW-DF2": {"move_off_the_site_Å": 0.01, "height_over_the_clean_face's_outermost_atoms_Å": -4.22, "nearest_neighbours_Å": {"Ru": [2.55, 2.55, 2.58, 2.58, 2.58, 2.58, 2.59, 2.59], "Si": [2.92, 2.92, 2.92, 2.92, 2.96, 2.96]}, "bader_charge_e": 0.58, "largest_move_of_a_film_atom_Å": 0.06, "it_and_its_neighbours_Å": "Ga 0.00 0.00 -4.22; Ru -0.50 1.41 -2.16; Ru 0.50 -1.41 -2.16; Ru 2.48 -0.70 -4.24; Ru -2.48 0.70 -4.24; Ru -1.49 -2.10 -4.23; Ru 1.49 2.10 -4.23; Ru 0.49 -1.40 -6.34; Ru -0.49 1.40 -6.34; Si -1.95 -0.69 -6.28; Si 1.95 0.69 -6.28; Si -0.97 2.75 -4.21; Si 0.97 -2.75 -4.21; Si 1.95 0.69 -2.10; Si -1.95 -0.69 -2.10"}}], "run_times": ["rev-vdW-DF2 single points on a crystal at several volumes in VASP, 2 runs (2 atoms): 370 to 395 s each on 16 vCPUs (AMD EPYC).", "RPBE single points on a crystal at several volumes in VASP, 2 runs (2 atoms): 23 to 31 s each on 16 vCPUs (AMD EPYC).", "BEEF-vdW single points on a crystal at several volumes in VASP, 2 runs (2 atoms): 395 to 431 s each on 16 vCPUs (AMD EPYC).", "r²SCAN+rVV10 single points on a crystal at several volumes in VASP, 2 runs (2 atoms): 89 to 367 s each on 16 vCPUs (AMD EPYC).", "a search with the learned potential PET-MAD, 4 runs (72 atoms): 53 to 60 s each on 16 vCPUs (AMD EPYC).", "rev-vdW-DF2 relaxation of a slab in VASP, with the learned potential PET-MAD choosing the steps, 5 runs (72 atoms): 829 to 1,569 s each on 16 vCPUs (AMD EPYC, Intel Xeon).", "rev-vdW-DF2 single point on a slab in VASP, with Bader's charges by critic2, 4 runs (72 atoms): 475 to 1,055 s each on 16 vCPUs (AMD EPYC).", "RPBE, BEEF-vdW and r²SCAN+rVV10 single points on a slab in VASP, 4 runs (72 atoms): 3,263 to 6,808 s each on 16 vCPUs (AMD EPYC, Intel Xeon).", "rev-vdW-DF2 test for spin in VASP, 4 runs (72 atoms): 1,625 to 4,299 s each on 16 vCPUs (AMD EPYC).", "rev-vdW-DF2 relaxation of a molecule, and its single points in four functionals, in VASP, 2 runs (2 to 4 atoms): 132 to 321 s each on 16 vCPUs (AMD EPYC)."]}